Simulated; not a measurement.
{"subject": "ZnO with H on 2.78% of the O sites (1.2×10²¹ cm⁻³)", "series": ["Dopants on 2.78% of the O sites of ZnO (1.2×10²¹ cm⁻³)", "H on O in ZnO"], "host": {"name": "ZnO", "space_group": "P6_3mc", "conventional_vectors_ang": {"a": [3.235, 0.0, 0.0], "b": [-1.618, 2.802, 0.0], "c": [0.0, 0.0, 5.212]}, "about": "Its lattice was relaxed beforehand in our DFT code, with r²SCAN.", "conduction_edge_at": "Γ", "valence_edge_at": "Γ"}, "cell": {"about": "One neutral dopant in a periodic cell with the undoped lattice, so the dopants form an ordered array, all of them substitutional, with no pairs, clusters or compensating defects. It doesn't show whether so much can be dissolved, or how much of it would be active in a real sample. In particular, one neutral dopant can't form a negative DX centre by taking another's electron.", "formula": "Zn36O35H", "nearest_dopants_apart_ang": 9.7, "vectors_ang": [[9.706, 0.0, 0.0], [4.853, 8.406, 0.0], [0.0, 0.0, 10.423]]}, "structure": {"method": "r²SCAN in VASP 6.6.1 (our patched build), on a k-mesh of 3×3×3, through Γ, with our own optimiser. PBEsol first relaxed 6 starts with no symmetry in a cell of 72 atoms: the dopant on its site, with its neighbours moved out or in, with a bond broken in either of two ways, and shaken. r²SCAN then relaxed the lowest few there, each with the symmetry that it nearly had, and the best once more with no symmetry and a bond stretched. A form with less symmetry is taken only if it's lower by about 0.03 eV. In r²SCAN, a dopant whose valence differs from the replaced atom's began with a moment, and unless one is given lost it, or was lower without it. A hybrid's own relaxation, which wasn't run, might trap a carrier that this leaves free.", "site": "O site, beside 4 Zn", "point_group": "3m", "keeps_the_site's_symmetry": true, "dopant's_move_ang": 0.01, "bonds_ang": ["Zn 2.013", "Zn 2.024", "Zn 2.024", "Zn 2.024"], "the_replaced_atom's_bonds_ang": ["Zn 1.971", "Zn 1.971", "Zn 1.971", "Zn 1.978"], "atoms_near_the_dopant_ang": ["H 0.000 0.000 0.000", "Zn 0.000 0.000 -2.013", "Zn -1.664 -0.961 0.635", "Zn 0.000 1.922 0.635", "Zn 1.664 -0.961 0.635", "O -1.604 -0.926 -2.565", "O 0.000 1.852 -2.565", "O 1.604 -0.926 -2.565", "O -1.597 -0.922 2.574", "O 0.000 1.844 2.574", "O 1.597 -0.922 2.574", "O 1.611 2.780 -0.010", "O -1.602 -2.785 -0.010", "O 3.213 0.005 -0.010", "O 1.602 -2.785 -0.010", "O -3.213 0.005 -0.010", "O -1.611 2.780 -0.010", "Zn 0.000 0.000 3.281", "Zn 3.248 1.875 0.637", "Zn 0.000 -3.751 0.637", "Zn -3.248 1.875 0.637", "Zn 1.634 2.810 -1.997", "Zn -1.617 -2.820 -1.997", "Zn 3.251 0.010 -1.997", "Zn 1.617 -2.820 -1.997", "Zn -3.251 0.010 -1.997", "Zn -1.634 2.810 -1.997"], "other_forms": [{"energy_over_it_eV": 0.0, "site": "O site, beside 4 Zn", "point_group": "m", "keeps_the_site's_symmetry": false, "dopant's_move_ang": 0.11, "bonds_ang": ["Zn 1.936", "Zn 1.936", "Zn 1.967", "Zn 2.297"]}], "notes": ["Another site or form lies close, and the other methods might prefer it."]}, "lattice_strain": {"method": "r²SCAN in VASP 6.6.1 (our patched build): the doped cell's stress, less the undoped cell's and corrected for the plane waves' cutoff and the forces left on its atoms, over the host's stiffness. This is the strain that would free the cell, to first order, averaged over the dopant's orientations. It includes the free carriers' own effect. The bands below are at the undoped lattice, and the gap's further change is the undoped host's under this strain, in r²SCAN.", "known_error": "Against measured lattices, for 17 dopants in Si, Ge, diamond, GaAs, GaSb and two oxides, the median error in the strain over the dopants' density was 0.25 Å³, or 9%, with every sign right, which passed our check. In those oxides, Nb's in SrTiO₃ was 1% too large, and Sn's in In₂O₃ 37% too small. It has no layered host.", "mean_linear_strain_percent": 0.085, "by_axis_percent": {"across c": 0.053, "along c": 0.148}, "linear_strain_over_the_dopants'_density_ang3": 0.72, "gap's_further_change_eV": -0.005}, "bands": {"method": "Each method is a self-consistent run in VASP 6.6.1 (our patched build) on the structure above, with a Gaussian smearing of 0.08 eV and no spin–orbit coupling. Our own script unfolds its orbitals by projecting them on the host's Bloch states. A doped cell's band edge is where most of the weight of the host's edge state has gone, so the dopant's own states may lie in the gap beyond it. Where the dopant splits degenerate states, an edge or valley is the mean of those that fold onto one k-point of the cell. Changes are from the same cell with no dopant, and an edge's own shift is against the mean potential at the cores of the host's atoms beyond the dopant's neighbours. A share on an atom is that of the weight within all the atoms' spheres. Carriers count as free where over half of their orbital (or 35%, if that gives a whole number of them) lies on the host's few states nearest the edge, or nearly all on its nearest dozen, and the edge itself holds some. Two filled orbitals that share one such state evenly count as one. The plane waves reach 430 eV, with the PAW files H_GW, O_GW and Zn_GW. The undoped host's Fermi surface for that many carriers comes from fine k-meshes of its primitive cell, in the same method, at 0 K, and gives the rigid bands' values. The unfolded band's shift and slope at one pair of k-points then give the values with the dopant, and those with the same carriers in a uniform background in its place. Those points lie away from the array's Bragg planes, on HSE06's surface for the nearest of 0.5, 1, 2 or 3 carriers in the cell. An ordered array also slows an orbital just by mixing in the host's states that it folds nearby, as a random alloy wouldn't. So the slope is divided by that which the same mixture of up to 14 of the nearest would have in the rigid bands. The Fermi level and the edges keep the array's repulsion between those states, except among nearly level ones, whose mean is taken. The optical mass is ne²/ε₀ωp², with ωp unscreened, so a measured plasma edge lies lower by about √ε∞. It has no enhancement by phonons. None of these functionals has the carriers' dynamical screening, which narrows a real doped crystal's gap, and only the hybrid has part of their exchange. The absorption edge is the lowest vertical transition that the carriers don't block, whether or not it's allowed, with no excitons or band tails. The band that holds no carriers is taken to shift as its edge does. The array folds host states near the conduction edge onto each other, and the dopant's self-consistent potential mixes them. The scattering potential is the root-mean-square matrix element between those that first become nearly level, about 1.05 eV from the edge and 0.60 Å⁻¹ apart, times the cell's volume. Where a second band is nearly level at the same wavevector, the mean includes the element with it too, which may be zero by symmetry. In the Born approximation the rate of scattering between them goes as its square. It isn't a mobility, and says nothing of scattering between other states. It's left out where the dopant mixes them strongly with further levels.", "known_error": "The masses missed our check against measured plasma energies: for 10 pairs of host and dopant, HSE06's median error was 32%, and the meta-GGAs' 19 to 34%. In HSE06, Mo in In₂O₃ got no mass, and counts as a miss. P in Ge was within 1%, Sn in In₂O₃ about 10% too light, C in GaAs 45% too heavy, and Nb in SrTiO₃ 65% too light. Two labs' masses for Al in ZnO themselves differ by a factor of 1.8. The rise of the absorption edge, or of the Fermi level over the valence edge, missed our check: for 10 donors in oxides and GaN, HSE06's was always above the measured one, by a median of 0.24 eV, or 82%, and the meta-GGAs' by 0.23 to 0.29 eV. It had the right order in 39 of the 41 pairs of one lab's samples that differ by over 0.05 eV. The gap's narrowing by carriers missed our check: for Si in β-Ga₂O₃ and Zn in GaAs, HSE06 gave only about 12% of that inferred from measurements, and the meta-GGAs about 5%. In our tests on F in ZnO and Al in Si, a cutoff of 620 eV with finer grids moved the meta-GGAs' change of gap, Fermi level and mass by at most 1%. For Al in 54 atoms of Si, a finer k-mesh moved HSE06's by 3%, 1% and under 1%. The array's shape matters. For 147 dopants in two shapes of cell, scaled to one concentration, r²SCAN's change of gap differed by a median of 0.012 eV (28% of it), and for one in ten by over 0.04 eV, or more than its own size. Between two shapes of cell, for 120 donors and acceptors in r²SCAN, the dopant's effect on the Fermi level differed by a median of 0.006 eV (2% of its depth), and for one in ten by over 0.04 eV (9%). Its effect on the mass differed by under 4% of the mass for nine in ten.", "HSE06, a screened hybrid": {"k_mesh": "2×2×2, shifted off Γ", "spin": "It was run without spin.", "outcome": "Each dopant gives 1 free electron to the host's conduction band, or 1.2×10²¹ cm⁻³.", "undoped_gap_eV": 2.514, "gap_change_eV": 0.112, "conduction_edge": {"shift_eV": 0.069, "weight_kept_percent": 95, "on_the_dopant_percent": 2.2}, "valence_edge": {"shift_eV": -0.043, "weight_kept_percent": 89, "on_the_dopant_percent": 0.0}, "free_electrons": {"with_the_dopant": {"fermi_level_above_the_conduction_edge_eV": 0.983, "fermi_level_above_the_valence_edge_eV": 3.608, "absorption_edge's_rise_eV": 1.235, "optical_mass_in_electron_masses": 0.507, "unscreened_plasma_energy_eV": 1.79}, "undoped_in_a_uniform_background": {"gap_change_eV": -0.136, "fermi_level_above_the_conduction_edge_eV": 1.214, "absorption_edge's_rise_eV": 1.219, "optical_mass_in_electron_masses": 0.437, "unscreened_plasma_energy_eV": 1.93}, "undoped_with_rigid_bands": {"fermi_level_above_the_conduction_edge_eV": 1.175, "absorption_edge's_rise_eV": 1.316, "optical_mass_in_electron_masses": 0.447, "optical_mass_by_axis": {"across c": 0.453, "along c": 0.435}, "unscreened_plasma_energy_eV": 1.9, "states_at_the_fermi_level_per_eV_cm3": 1.9e+21}}, "band_at_the_fermi_surface": {"slope_over_the_undoped_band's": 0.88, "with_only_the_seven_nearest_put_down_to_the_array": 0.88, "with_the_array's_own_slowing": 0.81, "weight_kept_percent": 86, "on_the_dopant_percent": 0.8, "mostly_in_its_shell": "s", "on_the_replaced_atom_when_undoped_percent": 1.5}, "scattering_potential_for_electrons_eV_ang3": 170.0}, "r²SCAN, a meta-GGA": {"k_mesh": "4×4×4, shifted off Γ", "spin": "It was run without spin.", "outcome": "Each dopant gives 1 free electron to the host's conduction band, or 1.2×10²¹ cm⁻³.", "undoped_gap_eV": 1.232, "gap_change_eV": 0.215, "conduction_edge": {"shift_eV": 0.181, "weight_kept_percent": 94, "on_the_dopant_percent": 2.6}, "valence_edge": {"shift_eV": -0.034, "weight_kept_percent": 88, "on_the_dopant_percent": 0.0}, "free_electrons": {"with_the_dopant": {"fermi_level_above_the_conduction_edge_eV": 0.982, "fermi_level_above_the_valence_edge_eV": 2.429, "absorption_edge's_rise_eV": 1.331, "optical_mass_in_electron_masses": 0.542, "unscreened_plasma_energy_eV": 1.73}, "undoped_in_a_uniform_background": {"gap_change_eV": -0.025, "fermi_level_above_the_conduction_edge_eV": 1.222, "absorption_edge's_rise_eV": 1.332, "optical_mass_in_electron_masses": 0.469, "unscreened_plasma_energy_eV": 1.86}, "undoped_with_rigid_bands": {"fermi_level_above_the_conduction_edge_eV": 1.216, "absorption_edge's_rise_eV": 1.35, "optical_mass_in_electron_masses": 0.47, "optical_mass_by_axis": {"across c": 0.477, "along c": 0.457}, "unscreened_plasma_energy_eV": 1.86, "states_at_the_fermi_level_per_eV_cm3": 2e+21}, "rigid_bands'_change_with_spin_orbit_coupling": {"fermi_level's_depth_eV": 0.001, "optical_mass_percent": 0}}, "band_at_the_fermi_surface": {"slope_over_the_undoped_band's": 0.87, "with_only_the_seven_nearest_put_down_to_the_array": 0.87, "with_the_array's_own_slowing": 0.8, "weight_kept_percent": 86, "on_the_dopant_percent": 0.8, "mostly_in_its_shell": "s", "on_the_replaced_atom_when_undoped_percent": 1.6}, "scattering_potential_for_electrons_eV_ang3": 150.0}, "TASK, a meta-GGA made for band gaps": {"k_mesh": "4×4×4, shifted off Γ", "spin": "It was run without spin.", "outcome": "Each dopant gives 1 free electron to the host's conduction band, or 1.2×10²¹ cm⁻³.", "undoped_gap_eV": 2.069, "gap_change_eV": 0.15, "conduction_edge": {"shift_eV": 0.121, "weight_kept_percent": 96, "on_the_dopant_percent": 2.2}, "valence_edge": {"shift_eV": -0.029, "weight_kept_percent": 88, "on_the_dopant_percent": 0.0}, "free_electrons": {"with_the_dopant": {"fermi_level_above_the_conduction_edge_eV": 0.924, "fermi_level_above_the_valence_edge_eV": 3.142, "absorption_edge's_rise_eV": 1.212, "optical_mass_in_electron_masses": 0.54, "unscreened_plasma_energy_eV": 1.73}, "undoped_in_a_uniform_background": {"gap_change_eV": -0.068, "fermi_level_above_the_conduction_edge_eV": 1.15, "absorption_edge's_rise_eV": 1.22, "optical_mass_in_electron_masses": 0.458, "unscreened_plasma_energy_eV": 1.88}, "undoped_with_rigid_bands": {"fermi_level_above_the_conduction_edge_eV": 1.139, "absorption_edge's_rise_eV": 1.277, "optical_mass_in_electron_masses": 0.46, "optical_mass_by_axis": {"across c": 0.467, "along c": 0.446}, "unscreened_plasma_energy_eV": 1.88, "states_at_the_fermi_level_per_eV_cm3": 2e+21}}, "band_at_the_fermi_surface": {"slope_over_the_undoped_band's": 0.85, "with_only_the_seven_nearest_put_down_to_the_array": 0.85, "with_the_array's_own_slowing": 0.78, "weight_kept_percent": 85, "on_the_dopant_percent": 0.8, "mostly_in_its_shell": "s", "on_the_replaced_atom_when_undoped_percent": 1.5}, "scattering_potential_for_electrons_eV_ang3": 160.0}, "LAK, a meta-GGA made for gaps and bonding": {"k_mesh": "4×4×4, shifted off Γ", "spin": "It was run without spin.", "outcome": "Each dopant gives 1 free electron to the host's conduction band, or 1.2×10²¹ cm⁻³.", "undoped_gap_eV": 1.465, "gap_change_eV": 0.21, "conduction_edge": {"shift_eV": 0.178, "weight_kept_percent": 95, "on_the_dopant_percent": 2.4}, "valence_edge": {"shift_eV": -0.032, "weight_kept_percent": 88, "on_the_dopant_percent": 0.0}, "free_electrons": {"with_the_dopant": {"fermi_level_above_the_conduction_edge_eV": 0.957, "fermi_level_above_the_valence_edge_eV": 2.632, "absorption_edge's_rise_eV": 1.301, "optical_mass_in_electron_masses": 0.544, "unscreened_plasma_energy_eV": 1.73}, "undoped_in_a_uniform_background": {"gap_change_eV": -0.009, "fermi_level_above_the_conduction_edge_eV": 1.185, "absorption_edge's_rise_eV": 1.309, "optical_mass_in_electron_masses": 0.469, "unscreened_plasma_energy_eV": 1.86}, "undoped_with_rigid_bands": {"fermi_level_above_the_conduction_edge_eV": 1.181, "absorption_edge's_rise_eV": 1.315, "optical_mass_in_electron_masses": 0.469, "optical_mass_by_axis": {"across c": 0.475, "along c": 0.458}, "unscreened_plasma_energy_eV": 1.86, "states_at_the_fermi_level_per_eV_cm3": 2e+21}}, "band_at_the_fermi_surface": {"slope_over_the_undoped_band's": 0.86, "with_only_the_seven_nearest_put_down_to_the_array": 0.86, "with_the_array's_own_slowing": 0.8, "weight_kept_percent": 86, "on_the_dopant_percent": 0.8, "mostly_in_its_shell": "s", "on_the_replaced_atom_when_undoped_percent": 1.5}, "scattering_potential_for_electrons_eV_ang3": 150.0}, "agreement": "The methods agree on the number of free carriers. At the undoped lattice the gap widens in HSE06, r²SCAN, TASK and LAK. Against the rigid bands', the optical mass rises in HSE06, r²SCAN, TASK and LAK."}, "run_times": ["PBEsol relaxation of a doped cell in VASP, 6 runs (72 atoms): 440 to 917 s each on 8 vCPUs (AMD EPYC, Intel Xeon).", "r²SCAN relaxation of a doped cell in VASP, 4 runs (72 atoms): 1,874 to 3,798 s each on 32 vCPUs (AMD EPYC, Intel Xeon).", "r²SCAN bands of the doped cell in VASP (72 atoms): 500 s on 32 vCPUs (AMD EPYC).", "r²SCAN stress of the doped cell in VASP (72 atoms): 1,233 s on 16 vCPUs (AMD EPYC).", "r²SCAN stress of the undoped cell in VASP (72 atoms): 1,327 s on 16 vCPUs (AMD EPYC).", "r²SCAN bands of the undoped cell in VASP (72 atoms): 397 s on 32 vCPUs (AMD EPYC).", "r²SCAN bands of the undoped cell with carriers in a uniform background in VASP (72 atoms): 631 s on 32 vCPUs (AMD EPYC).", "TASK bands of the doped cell in VASP (72 atoms): 841 s on 32 vCPUs (AMD EPYC).", "TASK bands of the undoped cell in VASP (72 atoms): 701 s on 32 vCPUs (AMD EPYC).", "TASK bands of the undoped cell with carriers in a uniform background in VASP (72 atoms): 795 s on 32 vCPUs (AMD EPYC).", "LAK bands of the doped cell in VASP (72 atoms): 661 s on 32 vCPUs (AMD EPYC).", "LAK bands of the undoped cell in VASP (72 atoms): 556 s on 32 vCPUs (AMD EPYC).", "LAK bands of the undoped cell with carriers in a uniform background in VASP (72 atoms): 616 s on 32 vCPUs (AMD EPYC).", "HSE06 bands of the doped cell in VASP (72 atoms): 3,830 s on 32 vCPUs (AMD EPYC).", "HSE06 bands of the undoped cell in VASP (72 atoms): 3,887 s on 32 vCPUs (Intel Xeon).", "HSE06 bands of the undoped cell with carriers in a uniform background in VASP (72 atoms): 5,022 s on 32 vCPUs (AMD EPYC)."]}